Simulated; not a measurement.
{"formula": "MoS2", "space_group": "R3m", "property": "a dopant's or impurity's charge states, levels and formation energy", "of": {"defect": "Ti on Mo's site"}, "series": ["Guests on Mo's site in MoS2 (R3m)", "Ti on Mo's site in different crystals"], "results": {"r²SCAN+rVV10": {"method": {"name": "r²SCAN+rVV10 supercell at one k-point, searched from several starting structures in PBEsol, corrected for its size, and set against HSE06's band edges, with the energies of the states that are stable or nearly so from a larger supercell of 96 atoms at four k-points", "program": "VASP 6.6.1 for the supercells and the alignment of the band edges, and our DFT code for the host's permittivities, gap in HSE06 and competing phases, with our own scripts for the search, the relaxations and the size correction", "known_error": "As it's run here, against 45 measured levels of 3d metals on a site (19 in Si or Ge), this method was 0.21 eV off on average, or 17% of the gap (101% at worst), and mostly too high, where guessing mid-gap is 24% off. Any that it didn't find in the gap (8) count as at its edge. That missed our pass mark, since it often mistook the change from one guest to another. As it's run here, 30 levels of 3d metals were 0.19 eV from measured ones on average, or 22% of their mean depth, and mostly too high. Any that it didn't find in the gap (1) count as at its edge. The tests of the method as it's run here weren't blind: the calculation, and our rules for which values count, were refined after results on those cases had been seen, though nothing was fitted to them. With earlier builds and no larger supercell, a blind test passed our mark on 28 levels of Ti to Cu, nearly all in tetrahedral semiconductors, whose depths were 0.18 eV from measured ones on average (21% of the mean depth), though both in gaps of over 3.5 eV were 0.8 eV too high. Formation energies were checked only for 8 interstitial 3d metals in Si, and were 0.43 eV (16%) from measured ones on average, and mostly too low.", "formation_energies": "They are VASP's, all lowered by 0.08 eV, which is our DFT code's difference from it on single points at a charge of −2, each with its own elements. That is because VASP's PAW files here are lighter."}, "values": {"host_band_gap_in_HSE06_eV": 1.43, "stable_charges": [0, -1, -2], "further_charges_may_be_stable": true, "transition_levels": [{"charges": "0/-1", "above_valence_band_eV": null, "below_conduction_band_eV": null}, {"charges": "-1/-2", "above_valence_band_eV": 0.65, "below_conduction_band_eV": 0.78}], "formation_energy_with_fermi_level_at_valence_band_top_eV": {"0": null, "-1": 1.24, "-2": 1.89}, "formation_energy_with_fermi_level_in_mid_gap_eV": 0.46, "growth_for_these_energies": {"favours_the_defect": "most", "chemical_potentials_from_elements_at_0_K_eV": {"Ti": -3.15, "Mo": -1.56}, "in_equilibrium_with": ["solid TiS₂ from the Materials Project"]}, "unpaired_electrons": {"-1": 1, "-2": 0}, "capture_of_a_carrier": {"check_of_the_relaxation_energy": {"method": "r²SCAN+rVV10 in VASP, on its own structures, corrected for each cell's size", "in_the_first_supercell_at_one_k_point_eV": 0.02, "in_96_atoms_with_four_k_points_eV": 0.01}, "charge_before": -1, "captures": "electron", "zero_phonon_line_eV": 0.78, "relaxation_energy_eV": 0.02, "mean_phonon_energy_meV": null, "huang_rhys_factor": null, "classical_barrier_to_nonradiative_capture_eV": null, "emission_peak_if_radiative_eV": 0.76, "emission_width_at_300_K_eV": 0.08}}, "bader_charges": {"method": "Bader's partition of r²SCAN+rVV10's density in our DFT code, on VASP's structures and spins, in units of e. They are usually much smaller than formal charges.", "by_the_cell's_charge": {"−1": {"guest": 1.66, "atom_that_it_replaces": 1.33, "nearest_neighbours": [{"element": "S", "count": 6, "mean_charge": -0.77, "in_the_perfect_crystal": -0.66}]}, "−2": {"guest": 1.64, "atom_that_it_replaces": 1.33, "nearest_neighbours": [{"element": "S", "count": 6, "mean_charge": -0.79, "in_the_perfect_crystal": -0.66}]}}}, "second_code": {"method": "Our DFT code repeated the stable states in r²SCAN+rVV10 as single points on VASP's structures and spins, with its own PAW files and its own energies of the elements. It then searched each for a lower electronic state, with the spin free and the atoms held. The structures, the band edges, any change in a larger supercell and any hydrogen-like estimate are taken from the first calculation, so those aren't checked.", "levels_above_valence_band": {"(−1/−2)": {"VASP_eV": 0.65, "dft_eV": 0.64, "difference_as_percent_of_the_gap": -1.1}}, "formation_energy_from_the_elements_in_mid_gap": {"VASP_eV": -1.04, "dft_eV": -1.13, "difference_as_percent": -8.0}, "search_by_charge": {"−1": "It found no state more than 0.05 eV lower.", "−2": "It found no state more than 0.05 eV lower."}}, "g0w0": {"method": "Our DFT code ran G₀W₀ from r²SCAN, without spin–orbit coupling, on the host's own cell, with a k-mesh of 9×9×4, and on the defect's closed shells, with the supercell's 48 sites and one k-point. A closed shell's quasiparticle gives the level with the atoms held, and our own code corrects that for the cell's size, taking its charge as a point. It also adds the change that treating the layers as dielectric slabs makes to r²SCAN+rVV10's level in that cell. VASP's energy of the relaxation that follows is added where an electron leaves, and subtracted where one arrives. A level that takes several electrons at once is the mean of its steps. These levels weren't converged in the cell's size or checked against measurements, and a d or f level can depend strongly on the functional from which G₀W₀ starts.", "host's_gap_eV": 1.37, "levels": {"(−1/−2)": {"r²SCAN+rVV10's_level_as_percent_of_HSE06's_gap": 46, "G₀W₀'s_level_above_its_valence_band_eV": 0.63, "as_percent_of_its_gap": 46, "steps": [{"from_charge": -2, "to_charge": -1, "G₀W₀'s_level_with_the_atoms_held_eV": 0.51, "r²SCAN+rVV10's_relaxation_energy_eV": 0.02, "change_in_a_larger_supercell_eV": 0.1}]}}}}, "HSE06": {"method": {"name": "HSE06 supercell at one k-point, with the atoms relaxed from where r²SCAN+rVV10 left them after a search in PBEsol, and corrected for its size, with r²SCAN+rVV10's changes of energy in a larger supercell of 96 atoms at four k-points", "program": "Our DFT code, after the semilocal runs in VASP 6.6.1, with our own scripts for the search, the relaxations and the size correction", "known_error": "As it's run here, against 45 measured levels of 3d metals on a site (19 in Si or Ge), this method was 0.18 eV off on average, or 16% of the gap (101% at worst), where guessing mid-gap is 24% off. Any that it didn't find in the gap (7) count as at its edge. That missed our pass mark, since it often mistook the change from one guest to another. As it's run here, 30 levels of 3d metals were 0.18 eV from measured ones on average, or 21% of their mean depth. Any that it didn't find in the gap (5) count as at its edge. The tests of the method as it's run here weren't blind: the calculation, and our rules for which values count, were refined after results on those cases had been seen, though nothing was fitted to them."}, "values": {"host_band_gap_eV": 1.3, "stable_charges": [0, -1, -2], "further_charges_may_be_stable": true, "transition_levels": [{"charges": "0/-1", "above_valence_band_eV": null, "below_conduction_band_eV": null}, {"charges": "-1/-2", "above_valence_band_eV": 0.46, "below_conduction_band_eV": 0.84}], "capture_of_a_carrier": {"check_of_the_relaxation_energy": {"method": "r²SCAN+rVV10 in VASP, on its own structures, corrected for each cell's size", "in_the_first_supercell_at_one_k_point_eV": 0.02, "in_96_atoms_with_four_k_points_eV": 0.01}, "charge_before": -1, "captures": "electron", "zero_phonon_line_eV": 0.84, "relaxation_energy_eV": 0.02, "mean_phonon_energy_meV": null, "huang_rhys_factor": null, "classical_barrier_to_nonradiative_capture_eV": null, "emission_peak_if_radiative_eV": 0.81, "emission_width_at_300_K_eV": 0.08}}}, "DD-RSH-CAM": {"method": {"name": "DD-RSH-CAM supercell at one k-point, with the atoms relaxed from where r²SCAN+rVV10 left them after a search in PBEsol, and corrected for its size, with r²SCAN+rVV10's changes of energy in a larger supercell of 96 atoms at four k-points", "program": "Our DFT code, after the semilocal runs in VASP 6.6.1, with our own scripts for the search, the relaxations and the size correction", "known_error": "As it's run here, against 42 measured levels of 3d metals on a site (19 in Si or Ge), this method was 0.23 eV off on average, or 19% of the gap (89% at worst), where guessing mid-gap is 24% off. Any that it didn't find in the gap (7) count as at its edge. That missed our pass mark, since it often mistook the change from one guest to another. It gave no value for 3 more. As it's run here, 27 levels of 3d metals were 0.44 eV from measured ones on average, or 51% of their mean depth. We count that as a miss. Any that it didn't find in the gap (7) count as at its edge. It gave no value for 3 more, which may be the harder ones. The tests of the method as it's run here weren't blind: the calculation, and our rules for which values count, were refined after results on those cases had been seen, though nothing was fitted to them."}, "values": {"host_band_gap_eV": 1.32, "stable_charges": [0, -1, -2], "further_charges_may_be_stable": true, "transition_levels": [{"charges": "0/-1", "above_valence_band_eV": null, "below_conduction_band_eV": null}, {"charges": "-1/-2", "above_valence_band_eV": 0.49, "below_conduction_band_eV": 0.83}], "capture_of_a_carrier": {"check_of_the_relaxation_energy": {"method": "r²SCAN+rVV10 in VASP, on its own structures, corrected for each cell's size", "in_the_first_supercell_at_one_k_point_eV": 0.02, "in_96_atoms_with_four_k_points_eV": 0.01}, "charge_before": -1, "captures": "electron", "zero_phonon_line_eV": 0.83, "relaxation_energy_eV": 0.02, "mean_phonon_energy_meV": null, "huang_rhys_factor": null, "classical_barrier_to_nonradiative_capture_eV": null, "emission_peak_if_radiative_eV": 0.81, "emission_width_at_300_K_eV": 0.08}}}}, "agreement": "The functionals r²SCAN+rVV10, HSE06 and DD-RSH-CAM agree that this defect can turn negative (an acceptor level), and that it is stable at a charge of 0, −1 and −2. A level counts here however deep it is, and needn't dope the crystal. Further charges may be stable in each. The one level that can be compared is (−1/−2): r²SCAN+rVV10, HSE06 and DD-RSH-CAM put it 45%, 35% and 37% of the way up their gaps, and differ by 10% of the gap. Levels that aren't settled in r²SCAN+rVV10, HSE06 and DD-RSH-CAM are left out of this comparison, and may differ more. These results aren't independent: the hybrids start from r²SCAN+rVV10's structures and spins, or from each other's, and try no other charge, and r²SCAN+rVV10 takes HSE06's band edges.", "formation_energy_from_the_elements_in_mid_gap": {"about": "The guest comes from its element at 0 K, and any atom that it replaces returns to its own, so no compound limits their chemical potentials. The Fermi level is in the middle of HSE06's gap, and each method has its own lowest charge there. The elements have r²SCAN's structures and magnetic orders in each method, but for weak moments and moves worth under 0.05 eV, and any change that r²SCAN found in a larger supercell is added in each. Unless it's noted otherwise, the r²SCAN and rev-vdW-DF2 values are VASP's, shifted by our DFT code's difference from it on single points in r²SCAN. The HSE06 value comes from the same code and supercells as its levels, with no dispersion forces. The rev-vdW-DF2 value comes from single points in VASP on r²SCAN's structures and spins, at each charge within 0.5 eV of the lowest in r²SCAN. HSE06's and rev-vdW-DF2's formation energies haven't been checked against measurements. HSE06's value rests on elemental Mo and Ti, and a hybrid is poorly suited to a metal with partly filled d bands.", "r²SCAN+rVV10": {"program": "VASP, shifted towards our DFT code", "charge": -2, "energy_eV": -1.13}, "HSE06": {"program": "our DFT code", "charge": -2, "energy_eV": -1.21, "by_charge_with_fermi_level_at_valence_band_top_eV": {"−1": -0.37, "−2": 0.09}}, "rev-vdW-DF2": {"program": "VASP, shifted towards our DFT code", "charge": -2, "energy_eV": -1.06}, "agreement": {"on_the_sign": "they agree", "spread_eV": 0.15, "spread_as_percent_of_the_mean_size": 13}}, "explaining_quantities": {"about": "These are for the first supercell, and the charges that came out stable, except those whose energy is only an estimate. Each functional relaxes from the last one's structure, and stops once it's predicted to gain under 8 meV more (16 in r²SCAN, after its first step), so distances may be a few hundredths of an Å off its own minimum, or still the last one's. One k-point can split bonds that should be equal, by as much as 6% for a soft centre in a narrow gap, and so a splitting of that size doesn't show a real distortion. A guest's move off its site may be false too. Orbitals are Kohn–Sham ones at the supercell's one k-point, which misses the band edges, and count from that functional's own valence-band top with no correction for the cell's charge, so they aren't transition levels. The nearest atoms needn't all be bonded.", "host_band_edges_on_r²SCAN+rVV10's_structure_with_the_mean_potentials_aligned": {"r²SCAN+rVV10": {"valence_band_top_eV": 0.0, "conduction_band_bottom_eV": 1.03}, "HSE06": {"valence_band_top_eV": -0.29, "conduction_band_bottom_eV": 1.14}}, "host_static_permittivity_in_r²SCAN_principal_values": [5.9, 14.9, 14.9], "r²SCAN+rVV10": {"moments_and_shares": "within VASP's atomic spheres", "nearest_atoms_of_the_replaced_atom_Å": {"S": [2.4, 2.4, 2.4, 2.4, 2.4, 2.4]}, "by_charge": {"-1": {"no_atom_moved_in_this_functional": true, "nearest_atoms_Å": {"S": [2.41, 2.41, 2.41, 2.41, 2.42, 2.42]}, "guest_off_its_site_Å": 0.0, "largest_move_of_a_host_atom_Å": 0.03, "the_cell's_moment_μB": 1, "moment_on_the_guest_μB": 0.11, "highest_filled_orbital": {"eV": -0.32, "percent_on_the_guest": 10}, "lowest_empty_orbital": {"eV": -0.13, "percent_on_the_guest": 12}}, "-2": {"no_atom_moved_in_this_functional": true, "nearest_atoms_Å": {"S": [2.41, 2.41, 2.41, 2.41, 2.41, 2.41]}, "guest_off_its_site_Å": 0.01, "largest_move_of_a_host_atom_Å": 0.02, "the_cell's_moment_μB": 0, "highest_filled_orbital": {"eV": -0.2, "percent_on_the_guest": 12}, "lowest_empty_orbital": {"eV": 1.2, "percent_on_the_guest": 0}}}}, "HSE06": {"moments_and_shares": "Hirshfeld's and Voronoi's, in our DFT code", "nearest_atoms_of_the_replaced_atom_Å": {"S": [2.39, 2.39, 2.39, 2.39, 2.39, 2.39]}, "by_charge": {"-1": {"no_atom_moved_in_this_functional": true, "nearest_atoms_Å": {"S": [2.39, 2.39, 2.39, 2.4, 2.41, 2.41]}, "guest_off_its_site_Å": 0.0, "largest_move_of_a_host_atom_Å": 0.03, "the_cell's_moment_μB": 1, "moment_on_the_guest_μB": 0.1, "highest_filled_orbital": {"eV": -0.42, "percent_on_the_guest": 8}, "lowest_empty_orbital": {"eV": 0.16, "percent_on_the_guest": 10}}, "-2": {"no_atom_moved_in_this_functional": true, "nearest_atoms_Å": {"S": [2.39, 2.39, 2.4, 2.4, 2.4, 2.4]}, "guest_off_its_site_Å": 0.01, "largest_move_of_a_host_atom_Å": 0.02, "the_cell's_moment_μB": 0, "highest_filled_orbital": {"eV": -0.28, "percent_on_the_guest": 10}, "lowest_empty_orbital": {"eV": 1.61, "percent_on_the_guest": 0}}}}, "DD-RSH-CAM": {"moments_and_shares": "Hirshfeld's and Voronoi's, in our DFT code", "nearest_atoms_of_the_replaced_atom_Å": {"S": [2.39, 2.39, 2.39, 2.39, 2.39, 2.39]}, "by_charge": {"-1": {"no_atom_moved_in_this_functional": true, "nearest_atoms_Å": {"S": [2.39, 2.39, 2.4, 2.39, 2.41, 2.41]}, "guest_off_its_site_Å": 0.0, "largest_move_of_a_host_atom_Å": 0.03, "the_cell's_moment_μB": 1, "moment_on_the_guest_μB": 0.09, "highest_filled_orbital": {"eV": -0.4, "percent_on_the_guest": 8}, "lowest_empty_orbital": {"eV": 0.21, "percent_on_the_guest": 10}}, "-2": {"no_atom_moved_in_this_functional": true, "nearest_atoms_Å": {"S": [2.39, 2.39, 2.4, 2.4, 2.4, 2.4]}, "guest_off_its_site_Å": 0.01, "largest_move_of_a_host_atom_Å": 0.02, "the_cell's_moment_μB": 0, "highest_filled_orbital": {"eV": -0.26, "percent_on_the_guest": 9}, "lowest_empty_orbital": {"eV": 1.62, "percent_on_the_guest": 0}}}}}, "structure": {"host": {"relaxed_in": "r²SCAN+rVV10", "relaxed_by": "our DFT code", "cell": {"a": 3.175, "c": 18.585}, "sites": [["Mo", "3a", 0, 0, 0], ["S", "3a", 0, 0, 0.2497], ["S", "3a", 0, 0, 0.417]], "starting_structure": "a measured one from the Crystallography Open Database"}, "defect_in_r²SCAN+rVV10": {"supercell_vectors_Å": [[6.351, -3.667, -6.195], [0.0, 7.333, -6.195], [6.351, 3.667, 6.195]], "the_16_nearest_atoms_from_the_guest_by_charge_Å": {"-1": [["S", -1.6, -0.92, -1.54], ["S", 1.6, -0.92, -1.54], ["S", -1.6, -0.92, 1.54], ["S", 1.6, -0.92, 1.54], ["S", 0.0, 1.87, -1.54], ["S", 0.0, 1.87, 1.55], ["Mo", 1.61, -2.76, 0.0], ["Mo", -1.61, -2.76, 0.0], ["Mo", 3.2, -0.01, 0.0], ["Mo", -3.2, -0.01, 0.0], ["Mo", -1.59, 2.78, 0.0], ["Mo", 1.59, 2.78, 0.0], ["S", 0.0, -3.65, 1.55], ["S", 3.17, 1.84, -1.54], ["S", -3.17, 1.84, -1.55], ["S", 0.0, -3.66, -1.55]], "-2": [["S", 1.6, -0.92, 1.55], ["S", -1.6, -0.92, -1.55], ["S", 1.6, -0.92, -1.55], ["S", -1.6, -0.92, 1.55], ["S", 0.0, 1.84, -1.55], ["S", 0.0, 1.85, 1.55], ["Mo", 3.2, 0.0, 0.0], ["Mo", 1.59, 2.77, 0.0], ["Mo", -1.59, 2.77, 0.0], ["Mo", -3.2, 0.0, 0.0], ["Mo", 1.6, -2.77, 0.0], ["Mo", -1.61, -2.76, 0.0], ["S", 0.0, -3.66, -1.55], ["S", 0.0, -3.66, 1.54], ["S", 3.17, 1.83, -1.55], ["S", 3.17, 1.83, 1.55]]}}}, "notes": {"on all the methods": ["Charges from +2 to −2 were calculated, in a supercell of 48 atoms whose images lie 9.6 Å apart. There, at one mean-value k-point, away from Γ, VASP relaxed 31 defect structures with PBEsol, and then, with r²SCAN+rVV10, the best at each charge that the defect held. A relaxation stops, often at its first step in the second functional, once it is predicted to gain under 4 meV more in the first or 8 meV in the second (16 after its first step), and that gain is counted. One that runs out of steps may have up to 50 meV left. The size correction (after Kumagai and Oba) uses a static permittivity of 5.9 to 14.9 by axis. That correction takes the crystal as uniform, and served for the search's comparisons of sites, structures and spins in PBEsol and r²SCAN+rVV10, and for relaxation energies. For the formation energies and levels it was then replaced, in each functional and supercell, by a like correction for a Gaussian charge in a stack of dielectric slabs, one for each layer, with 0.7 Å of vacuum between them and the same overall permittivities. That includes a dipole across the nearest gap between layers, whose size was matched to the far atoms' potentials. None of the tests against measurements used the slabs. Of the structures in PBEsol, 8 began from random distortions, at charges of −1 and −2. Where PBEsol left other forms near the best there, the lowest few were relaxed in r²SCAN+rVV10 too. That stage found no clearly lower state that is counted.", "An electron that might trap itself beside it wasn't sought.", "Only the nearest neighbours are listed, so longer bonds may be left out.", "Every value leaves out spin–orbit coupling, which in r²SCAN+rVV10 narrows the host's gap by 0.03 eV (3%).", "The host was relaxed with its symmetry kept. On a coarser k-mesh that both codes took, VASP's gap with the supercell's PAW files differs from our DFT code's in HSE06 by +0.014 eV (+1.0%), and in DD-RSH-CAM by +0.005 eV (+0.4%).", "DD-RSH-CAM's share of exact exchange comes from the electronic permittivity in r²SCAN, and wasn't made self-consistent. Fitted to the screening in the random-phase approximation on r²SCAN's bands, its inverse range is 1.39 Å⁻¹.", "The search can still miss a lower structure. In 91 settled defects of a random sample, twelve further random starting structures at each charge that they held lowered the least energy at some Fermi level by over 0.1 eV in 11, in r²SCAN's first supercell. The median of those falls was 0.4 eV (17% of the gap), and the largest 1.9 eV. Counting unstable charges too, 27 of 424 states fell by over 0.1 eV. This record's values include no such further random structures.", "To scale any error here, 0.1 eV is 7% of this crystal's gap in HSE06. The tests and other runs of ours that the methods' notes cite mostly used earlier builds of the programs."], "on r²SCAN+rVV10": ["Aligned by the mean electrostatic potential, HSE06's valence-band top lies 0.29 eV below r²SCAN+rVV10's, and its conduction-band bottom 0.11 eV above r²SCAN+rVV10's, whose gap is 1.03 eV with the supercell's settings. Unless it is said below, a deep level stays put while those edges move, so its depth changes by that edge's shift.", "With r²SCAN+rVV10, VASP also relaxed the states that are stable or nearly so in a larger supercell, of 96 atoms whose images lie 12.7 Å apart, and corrected them likewise. That changed their energies by −0.02 eV at −1 and +0.08 eV at −2. In that cell they and the perfect crystal were last relaxed with four k-points in place of one, which by itself changed their energies by up to 0.03 eV. The results include those changes, while the structures and the relaxation that follows a capture are the first cell's. Any other charge takes the change of the nearest one that was repeated. Counting from the valence-band top, the first cell alone gave (0/−1) not settled; (−1/−2) at 0.55 eV.", "The level (0/−1) isn't given: a further hole may well be held like the one before it, but this method can't show how deeply. It isn't known whether the defect can turn positive.", "At a charge of −1, with one unpaired electron and 78% of the atoms' spin on six Mo and one Ti, it has 6 S at 2.41 Å, where Mo had 6 S at 2.40 Å. At a charge of −2, it has 6 S at 2.41 Å, where Mo had 6 S at 2.40 Å.", "At a charge of −1 the defect can capture an electron from the conduction-band bottom, which frees 0.78 eV. The atoms then move, by 0.4 amu^½ Å in mass-weighted distance, and give 0.02 eV to phonons, so the emission peaks at 0.76 eV. They relax too little within the cell for the phonons' energy to be told from noise, but by a classical estimate the band is 0.08 eV wide at half its height at 300 K. As it came, that energy is 39 meV, for a Huang–Rhys factor of 0.5, which is only for information. The two states' parabolas cross 7.1 eV up, which is the classical barrier to capture without light. Any error in HSE06's gap passes into these energies. This isn't the light of a transition within Ti's own d or f shells, which wasn't calculated. With so little relaxation the barrier can't be told from noise either. In our tests of an earlier version of this method in GaN, emission peaks were 0.15 to 0.9 eV too low, or 4 to 26% of its gap.", "Each layer's mean position in its plane was held, since in a supercell one defect can make whole layers slide, as it couldn't in a large crystal. Where Ti has a partly filled d or f shell, its levels are less sure, since r²SCAN misplaces such a shell.", "These further numbers aren't settled. By r²SCAN+rVV10's own states, at +2, +1, 0, −1 and −2, (0/−1) lies 0.43 eV inside the valence band. A carrier in a wide orbital is counted from its band edge there, and moves with it from r²SCAN to HSE06. The energy of so spread a hole depends on the cell. At its one k-point, the perfect crystal's highest filled level lies 0.52 eV below the valence-band top.", "These numbers aren't settled, and are only for information. With the Fermi level at the valence-band top, the formation energy came out at 1.16 eV or less at a charge of 0. A bound isn't a run's energy, but that of the next charge with a weakly bound carrier added.", "With the Fermi level at the valence-band top, the formation energy is 3.39 eV at a charge of +2 and 2.05 eV at +1. By these runs those charges are never stable, and in a larger cell the defect may not keep them.", "With the Fermi level less than 0.48 eV below the conduction-band bottom its energy is below zero, so it would form until it had pushed the Fermi level back.", "The chemical potentials rest on energies at 0 K in r²SCAN+rVV10, by our DFT code, of the elements, the host and any competing phases, each relaxed within its symmetry and searched for lower magnetic states in small cells. Those phases were picked from lists of known and predicted crystals by earlier calculations and learned potentials' estimates, so one may have been missed. Unmeasured cells that seem to be only the host with a little of the guest weren't counted.", "The formation energy depends only on the difference between the two chemical potentials, and other pairs may give the same."], "on HSE06": ["Our DFT code then relaxed the perfect cell and six of the defect's structures in HSE06, on the same lattice but without dispersion forces. The perfect cell's atoms moved by up to 0.02 Å, which gained 0.12 eV, and the defect's structures were given the same moves beforehand. The valence-band top and the gap of 1.30 eV are HSE06's by our DFT code for the crystal's own cell, whose atoms were relaxed likewise, but on a k-mesh and with its symmetry kept. That narrowed the gap by 0.13 eV.", "At each structure's end our DFT code searched for a lower electronic state, with the net spin free. The atoms were held in that search, so it can miss a state that is lower only once they have moved. At a charge of +2 the state that counts is that search's, with opposed moments and no net spin, and lies 0.04 eV below the state with no net spin from which the search began, which is part of its gain on relaxing.", "With r²SCAN+rVV10, VASP also relaxed the states that are stable or nearly so in a larger supercell, of 96 atoms whose images lie 12.7 Å apart, and corrected them likewise. That changed their energies by −0.02 eV at −1 and +0.08 eV at −2. In that cell they and the perfect crystal were last relaxed with four k-points in place of one, which by itself changed their energies by up to 0.03 eV. HSE06 wasn't run in that cell, and its energies at those charges are given the same changes. Any other charge takes the change of the nearest one that was repeated.", "As the Fermi level rises through the gap, the defect's charge goes from 0 to −1, then −2. (0/−1) isn't settled: at a charge of 0, a further hole may well be held like the one before it, but this method can't show by how much. (−1/−2) lies 0.46 eV above the valence-band top and 0.84 eV below the conduction-band bottom. It isn't known whether the defect can turn positive.", "Counting from the valence-band top, the study from r²SCAN+rVV10's energies, in HSE06's gap of 1.43 eV on r²SCAN's structure, has (0/−1) not settled; (−1/−2) at 0.65 eV.", "At a charge of −1, with one unpaired electron and 62% of the atoms' spin on four Mo and one Ti, it has 6 S at 2.40 Å, where Mo had 6 S at 2.39 Å. At a charge of −2, it has 6 S at 2.40 Å, where Mo had 6 S at 2.39 Å.", "The defect's own relaxation in HSE06 gained 0.06 eV at +2, 0.02 eV at +1, 0.00 eV at 0, 0.00 eV at −1 and 0.00 eV at −2.", "At a charge of −1 the defect can capture an electron from the conduction-band bottom, which frees 0.84 eV. The atoms then move, by 0.4 amu^½ Å in mass-weighted distance, and give 0.02 eV to phonons, so the emission peaks at 0.81 eV. They relax too little within the cell for the phonons' energy to be told from noise, but by a classical estimate the band is 0.08 eV wide at half its height at 300 K. As it came, that energy is 41 meV, for a Huang–Rhys factor of 0.5, which is only for information. The two states' parabolas cross 7.4 eV up, which is the classical barrier to capture without light. Any error in HSE06's gap passes into these energies. This isn't the light of a transition within Ti's own d or f shells, which wasn't calculated. With so little relaxation the barrier can't be told from noise either. This hybrid's light, as it's calculated here, wasn't checked against measurement.", "Each layer's mean position in its plane was held, since in a supercell one defect can make whole layers slide, as it couldn't in a large crystal. Where Ti has a partly filled d or f shell, its levels are less sure, since its starting structures and spins come from semilocal functionals, and a hybrid too can misplace such a shell.", "These further numbers aren't settled. By HSE06's own states, at +2, +1, 0, −1 and −2, (0/−1) lies 0.07 eV inside the valence band."], "on DD-RSH-CAM": ["Our DFT code then relaxed the perfect cell and six of the defect's structures in DD-RSH-CAM, on the same lattice but without dispersion forces. The perfect cell's atoms moved by up to 0.02 Å, which gained 0.13 eV, and the defect's structures were given the same moves beforehand. The valence-band top and the gap of 1.32 eV are DD-RSH-CAM's by our DFT code for the crystal's own cell, whose atoms were relaxed likewise, but on a k-mesh and with its symmetry kept. That narrowed the gap by 0.13 eV. DD-RSH-CAM's share of exact exchange falls from 100% at short range to 8% at long range, which is the inverse of the crystal's electronic permittivity, and is half way between at 0.3 Å. Where a band edge is made of d levels whose shell isn't full, DD-RSH-CAM's gap can be far too wide: by 1 to 3 eV in the monoxides from MnO to NiO (Liu et al., 2020, J. Phys.: Condens. Matter 32, 015502). In our tests it is 0.7 eV too wide in TiO₂, whose shell is empty, and in LiCoO₂, whose cobalt has no moment, it is 6.5 eV where HSE06 gives 4.2.", "At each structure's end our DFT code searched for a lower electronic state, with the net spin free. The atoms were held in that search, so it can miss a state that is lower only once they have moved. At a charge of 0 that search didn't finish.", "With r²SCAN+rVV10, VASP also relaxed the states that are stable or nearly so in a larger supercell, of 96 atoms whose images lie 12.7 Å apart, and corrected them likewise. That changed their energies by −0.02 eV at −1 and +0.08 eV at −2. In that cell they and the perfect crystal were last relaxed with four k-points in place of one, which by itself changed their energies by up to 0.03 eV. DD-RSH-CAM wasn't run in that cell, and its energies at those charges are given the same changes. Any other charge takes the change of the nearest one that was repeated.", "As the Fermi level rises through the gap, the defect's charge goes from 0 to −1, then −2. (0/−1) isn't settled: at a charge of 0, a further hole may well be held like the one before it, but this method can't show by how much. (−1/−2) lies 0.49 eV above the valence-band top and 0.83 eV below the conduction-band bottom. It isn't known whether the defect can turn positive.", "Counting from the valence-band top, the study from r²SCAN+rVV10's energies, in HSE06's gap of 1.4 eV, has (0/−1) not settled; (−1/−2) at 0.65 eV. That puts (−1/−2) 0.78 eV below HSE06's conduction-band bottom.", "At a charge of −1, with one unpaired electron and 62% of the atoms' spin on four Mo and one Ti, it has 6 S at 2.40 Å, where Mo had 6 S at 2.39 Å. At a charge of −2, it has 6 S at 2.40 Å, where Mo had 6 S at 2.39 Å.", "The defect's own relaxation in DD-RSH-CAM gained 0.01 eV at +2, 0.01 eV at +1, 0.00 eV at 0, 0.00 eV at −1 and 0.00 eV at −2.", "At a charge of −1 the defect can capture an electron from the conduction-band bottom, which frees 0.83 eV. The atoms then move, by 0.4 amu^½ Å in mass-weighted distance, and give 0.02 eV to phonons, so the emission peaks at 0.81 eV. They relax too little within the cell for the phonons' energy to be told from noise, but by a classical estimate the band is 0.08 eV wide at half its height at 300 K. As it came, that energy is 42 meV, for a Huang–Rhys factor of 0.5, which is only for information. The two states' parabolas cross 7.3 eV up, which is the classical barrier to capture without light. Any error in DD-RSH-CAM's gap passes into these energies. This isn't the light of a transition within Ti's own d or f shells, which wasn't calculated. With so little relaxation the barrier can't be told from noise either. This hybrid's light, as it's calculated here, wasn't checked against measurement.", "Each layer's mean position in its plane was held, since in a supercell one defect can make whole layers slide, as it couldn't in a large crystal. Where Ti has a partly filled d or f shell, its levels are less sure, since its starting structures and spins come from semilocal functionals, and a hybrid too can misplace such a shell.", "These further numbers aren't settled. By DD-RSH-CAM's own states, at +2, +1, 0, −1 and −2, (0/−1) lies 0.03 eV inside the valence band."]}, "run_times": ["HSE06 single point, with a search for lower states, in our DFT code (48 atoms): 13 s on one H100.", "HSE06 relaxation, with a search for lower states, in our DFT code (48 atoms): 10 s on one H200.", "HSE06 band edges of the host in our DFT code, 2 runs (3 atoms): 6 to 12 s each on 16 vCPUs (AMD EPYC).", "HSE06 relaxation of the host's own cell in our DFT code (3 atoms): 12 s on 8 vCPUs (AMD EPYC).", "HSE06 relaxation, with a search for lower states, in our DFT code, 6 runs (48 atoms): 189 to 2,026 s each on 8 vCPUs (AMD EPYC, Intel Xeon).", "DD-RSH-CAM single point, with a search for lower states, in our DFT code (48 atoms): 26 s on one H200.", "DD-RSH-CAM relaxation, with a search for lower states, in our DFT code (48 atoms): 13 s on one H200.", "DD-RSH-CAM band edges of the host in our DFT code, 2 runs (3 atoms): 7 to 18 s each on 16 vCPUs (AMD EPYC).", "DD-RSH-CAM relaxation of the host's own cell in our DFT code (3 atoms): 15 s on 8 vCPUs (Intel Xeon).", "DD-RSH-CAM relaxation, with a search for lower states, in our DFT code, 6 runs (48 atoms): 473 to 2,403 s each on 8 vCPUs (AMD EPYC, Intel Xeon).", "HSE06 single point, with a search for lower states, in our DFT code (48 atoms): 77 s on 8 vCPUs (Intel Xeon).", "DD-RSH-CAM single point, with a search for lower states, in our DFT code (48 atoms): 81 s on 8 vCPUs (Intel Xeon).", "HSE06 single point of a reference in our DFT code, 2 runs (1 to 2 atoms): 11 to 21 s each on 8 vCPUs (AMD EPYC).", "r²SCAN+rVV10 single point, with a search for lower states, in our DFT code, 3 runs (48 atoms): 47 to 204 s each on 8 vCPUs (AMD EPYC, Intel Xeon).", "r²SCAN+rVV10 single point of a reference in our DFT code, 2 runs (1 to 2 atoms): 4 to 7 s each on 8 vCPUs (AMD EPYC).", "G₀W₀ of the host in our DFT code (3 atoms): 116 s on 16 vCPUs (Intel Xeon).", "G₀W₀ of a doped supercell in our DFT code (48 atoms): 38 s on 16 vCPUs (AMD EPYC)."]}